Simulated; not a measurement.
{"formula": "Sn7GeO16", "space_group": "Immm", "property": "core-level shift in X-ray photoemission", "of": {"line": "O 1s", "reference": "IrO₂, in space group 136"}, "method": {"name": "r²SCAN without spin–orbit coupling, with a core electron taken out of one atom in a supercell of 96 atoms, and the valence electrons relaxed (ΔSCF). Our own script subtracts the reference crystal's result", "program": "VASP 6.6.1, with our DFT code and pydefect 0.10.1 for a charged supercell's images", "known_error": "In our tests on 16 lines of oxides with a gap, 11 shifts were 0.4 to 1.5 eV above the measured ones, by 1.1 on average, and the others, which were Ti's and those of the narrow-gap Bi₂O₂Se, were up to 0.8 below them."}, "notes": ["The hole leaves the supercell charged. The screening part includes a correction of +0.46 eV for its periodic images, with the electrons' permittivity of 4.0 to 4.4 that our DFT code gives in r²SCAN.", "Counted from the valence band's top, as the known error's measurements of such crystals are too, a shift tells as much of that top as of the atom's charge. Counted from the Fermi level, as most spectra are, the line would lie higher by up to that top's real distance from the conduction band. The top is r²SCAN's, whose error differs between kinds of state, so a small shift between two crystals with unlike tops may be the functional's.", "The sites of O are numbered as the structure lists them, and a value without a site is the mean over its atoms.", "A positive shift is a higher binding energy than the reference's. The initial-state part is from the level's depth in the ground state, and the screening part is positive where the hole is screened less well than in the reference. Satellites, vibrations and surfaces are left out.", "The level's depth is from the crystal's own cell, and the screening part from two runs of the supercell with the same settings, with the hole and without. There the hole's atom is a species of its own, and the others may have softer PAW files.", "The reference was calculated at its measured structure.", "The remaining notes are on the crystal's structure and ground state.", "The gap of an oxide of Zn, Cd, In or tetravalent Sn in r²SCAN is often half the real one."], "values": {"binding_energy_from_the_valence_band_top_eV": 528.64, "binding_energy_shift_eV": -1.36, "initial_state_part_eV": -3.04, "screening_part_eV": 1.67, "binding_energy_from_the_valence_band_top_by_site_eV": {"O1": 528.67, "O2": 528.56, "O3": 528.64, "O4": 528.58, "O5": 528.71}, "binding_energy_shift_by_site_eV": {"O1": -1.33, "O2": -1.44, "O3": -1.36, "O4": -1.42, "O5": -1.29}, "initial_state_part_by_site_eV": {"O1": -3.09, "O2": -3.05, "O3": -3.0, "O4": -3.11, "O5": -2.97}, "screening_part_by_site_eV": {"O1": 1.77, "O2": 1.61, "O3": 1.64, "O4": 1.68, "O5": 1.68}, "counted_from": "the valence band's top", "reference_counted_from": "the Fermi level"}, "structure": {"cell": {"a": 6.671, "b": 6.682, "c": 12.634}, "sites": [["Sn", "2a", 0, 0, 0], ["Sn", "4i", 0, 0, 0.2544], ["Sn", "4j", 0.5, 0, 0.1233], ["Sn", "4j", 0.5, 0, 0.3765], ["Ge", "2c", 0.5, 0.5, 0], ["O", "4e", 0.3035, 0, 0], ["O", "4f", 0.2051, 0.5, 0], ["O", "8l", 0, 0.1872, 0.3849], ["O", "8l", 0, 0.1944, 0.1268], ["O", "8m", 0.3064, 0, 0.2491]], "relaxed_in": "r²SCAN", "starting_structure": "an ordered model of a disordered alloy, made by putting other elements into a structure from the Materials Project or the Crystallography Open Database and relaxing it with the learned potential PET-OMat"}, "ground_state": {"method": "r²SCAN", "program": "our DFT code", "energy_above_hull_meV_per_atom": 20, "magnetic_order": "none"}, "run_times": {"this_property": ["Our DFT code, r²SCAN DFPT permittivity and Born charges with their ground state (24 atoms, 72 k-points, further k-points of its own for the field's response): 77 s on 16 vCPUs (AMD EPYC).", "pydefect, image-charge correction: 2 s on 4 vCPUs (Intel Xeon).", "Its runs, timed or not, include those on its reference."]}}